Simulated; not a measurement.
{"step": "MoCl5* + AlH3* → AlH3Cl* + MoCl4*", "face": "Mo(110)", "about": "Part of a network of reactions for the thermal atomic layer deposition of Mo on itself. The slab was cut from the crystal at rev-vdW-DF2's lattice (a = 3.149 Å), and is 6.7 Å thick, with its lowest 50% of atoms held. In rev-vdW-DF2's tests of this slab with Cl, CO and an adatom, a finer k-mesh than the energies' moved an energy of adsorption by up to 0.03 eV (1.5%), a wider cell (where the site was the same) by 0.02 eV (0.8%), and more held layers by 0.02 eV (0.9%), where the percentages are of those energies' mean size. ", "method": "Plane-wave PAW DFT in our DFT code. rev-vdW-DF2 made the structures and vibrations, from starts that learned potentials proposed, and r²SCAN+rVV10, optB88-vdW and RPBE are single points on those structures. optB88-vdW is close kin to rev-vdW-DF2, so their agreement shows little, and RPBE has no dispersion, so it binds large fragments too weakly. A star marks what is adsorbed. Each fragment is alone in its cell on a clean face, where a film that grows is crowded and rough. Energies are electronic, with no zero-point energy unless they say so. The slab is Mo64, with its lowest 32 atoms held, in a cell of 1.12 nm² by 25 Å, with a dipole correction. Its k-mesh is 2×2 shifted for structures and 3×3 for energies, which are extrapolated from a Gaussian smearing of 0.2 eV. Each energy had a search for lower electronic states. rev-vdW-DF2's also tested for a magnet, and the other methods have spin only where it found one. Wavenumbers are with the slab held still, so by the reduced mass the stretch of a bond to one of its atoms is too low, by up to about half where that atom is much the lighter. Reactants and products are each at their lowest found, and apart, from runs that aren't among those timed here. For a metal complex that any cycle doses, a whole silane, H2, O2, O3 and N2O, that is only among the forms in which it lands from the gas. Atoms count as bonded within 1.22 times the sum of their covalent radii plus 0.1 Å, and hollows of different stacking aren't told apart.", "search": "The learned potential PET-MAD began 36 scans and 80 guesses with the bonds half made, and refined the lowest. Another learned potential climbed from 32 copies of the lowest tops. DFT tried 1 of the lowest paths, and a lower one may exist. Moves between sites and conformers are taken to be faster than the step. One calculator jumped between all these structures, which is the likely cause of any warning on its trajectory's energy.", "known_errors": ["Against 15 barriers of small molecules on Ru, Rh, Ir and NiAl, derived from measurements (three are those of functionals that match molecular beams, one of them RPBE), the mean absolute error was 0.41 eV (46% of the mean size) in rev-vdW-DF2, 0.50 (55%) in r²SCAN+rVV10, 0.35 (39%) in optB88-vdW and 0.16 (18%) in RPBE. On average rev-vdW-DF2 put the 7 from the gas 0.56 eV (77%) too low, the 5 splittings on the surface 0.29 eV (31%) too low and the 3 recombinations 0.28 eV (22%) too high. In rev-vdW-DF2, 29 differences between them of over 0.2 eV (0.87 on average) were 58% off, and 86% had the right sign. So rev-vdW-DF2 missed our pass mark (0.2 eV and 25%, with differences under 50% off and 85% right in sign). RPBE met it. Trends between faces are barely tested. No measured case had a halogen, a precursor or a large ligand, or was on Mo or a silicide.", "In all 26 whole reactions that were checked against tabulated enthalpies (of metal halides, carbonyls and RuO₄), all four methods put the way from the gaseous precursor to the film too far uphill, by a mean 1.6 to 1.9 eV a molecule (47% to 57% of the mean size). Their spread doesn't show this error, and how it's shared among the steps is unknown.", "A random 162 steps were searched again on PET-MAD alone, about three times as hard and from another seed. In rev-vdW-DF2 its top was over 0.1 eV lower (about 14% of a typical barrier) in 24, and that much higher in 11. Only 10 of the lower ones were converged saddles that lead to the products, and those were at most 0.5 eV lower.", "As a test of the program alone, VASP made r²SCAN+rVV10 single points on the same structures for 1099 steps of smaller fragments without spin. Its barriers differed from our DFT code's by a mean 0.004 eV (0.6% of their mean size), and by at most 0.03."], "outcome": "On the lowest proposed path DFT couldn't converge this step's saddle, so the barrier is only an estimate, which may be too high or too low. The top is no stationary point: DFT relaxed it with its reacting coordinates held where PET-MAD's path was highest, and with springs on any other bond within the adsorbate that was about to part. ", "reaction_energy_eV": {"rev-vdW-DF2": -0.85, "r²SCAN+rVV10": -0.83, "optB88-vdW": -0.91, "RPBE": -1.1, "range": "0.27 eV, 29% of their mean size (0.08 eV without RPBE)", "signs": "agree"}, "in_rev-vdW-DF2": {"apart": {"MoCl5*": "Mo to 4 Mo; Cl to 3 Mo (×4)", "AlH3*": "Al to 3 Mo; H to 1 Mo (×2)", "AlH3Cl*": "Al to 3 Mo; H to 1 Mo (×2); H to 3 Mo", "MoCl4*": "Mo to 4 Mo; Cl to 1 Mo (×2); Cl to 3 Mo (×2)"}, "at_the_top": {"bonds_to_the_slab_Å": {"Mo1–Mo(s)": [2.52, 2.72, 2.81], "Cl2–Mo(s)": [2.5, 2.65, 2.67], "Cl4–Mo(s)": [2.52, 2.58], "Cl5–Mo(s)": [2.54, 2.84], "Cl6–Mo(s)": [2.5, 2.63], "Al7–Mo(s)": [2.62, 2.72, 3.04], "H9–Mo(s)": [1.96, 2.01, 2.11], "H10–Mo(s)": [1.83]}, "own_bonds_Å": {"Mo1–Cl2": 2.66, "Mo1–Cl3": 2.37, "Mo1–Cl4": 2.54, "Mo1–Cl5": 2.75, "Mo1–Cl6": 2.49, "Cl5–Al7": 2.72, "Al7–H8": 1.58, "Al7–H9": 1.9, "Al7–H10": 1.79}, "bader_charge_e": -2.04, "bader_charges_e": {"Mo1": 0.99, "Cl2": -0.57, "Cl3": -0.56, "Cl4": -0.56, "Cl5": -0.63, "Cl6": -0.56, "Al7": 1.64}, "work_function_eV": {"clean": 4.84, "with_it": 5.5}, "d_band_centre_of_the_bonded_atoms_when_clean_eV": -0.21, "largest_move_of_a_slab_atom_Å": 0.16, "wavenumbers_cm-1": "33i 52 56 59 90 98 119 122 129 144 147 154 171 197 206 211 235 244 248 288 336 377 442 471 606 897 1056 1323 1468 1896", "structure_Å": "Mo1 0.00 0.00 2.16; Cl2 -2.15 1.55 2.05; Cl3 -0.22 0.10 4.52; Cl4 -1.63 -1.95 2.20; Cl5 1.67 -2.18 2.38; Cl6 1.49 2.00 2.23; Al7 2.22 -4.84 2.23; H8 2.21 -5.27 3.76; H9 3.15 -6.11 1.17; H10 3.82 -4.12 1.86; Mo(s) -0.06 -1.83 0.16; Mo(s) -1.01 0.75 -0.02; Mo(s) 1.75 0.73 0.09; Mo(s) 1.65 -6.94 0.12; Mo(s) -3.76 0.82 0.06; Mo(s) -2.87 -1.77 0.02; Mo(s) 2.66 -1.84 0.07; Mo(s) 4.47 -7.00 0.03; Mo(s) 0.76 -4.45 -0.02; Mo(s) 3.61 -4.37 0.06"}}, "doubts": ["Some of these results are doubtful; see the notes after them."], "notes_on_the_results": {"doubts": ["AlH3Cl* is 0.12 eV higher in rev-vdW-DF2 in the lowest pose found with no bond past the usual limit."]}, "run_times": ["a search for a fragment's poses with the learned potential PET-MAD (70 atoms): 334 s on 16 vCPUs (AMD EPYC).", "a search for a step's saddles with the learned potential PET-MAD (74 atoms): 1,515 s on 16 vCPUs (AMD EPYC).", "rev-vdW-DF2 search for a saddle and its ends in our DFT code, with the learned potential PET-MAD choosing the steps (74 atoms): 2,104 s on 16 vCPUs (AMD EPYC).", "rev-vdW-DF2 relaxation of a slab in our DFT code (64 atoms): 29 s on 16 vCPUs (AMD EPYC).", "rev-vdW-DF2 single point on a slab in our DFT code, with a search for lower electronic states, 3 runs (64 to 74 atoms): 20 to 1,126 s each on 16 vCPUs (AMD EPYC, Intel Xeon).", "r²SCAN+rVV10 single point on a slab in our DFT code, with a search for lower electronic states, 2 runs (64 to 74 atoms): 166 to 518 s each on 16 vCPUs (AMD EPYC, Intel Xeon).", "optB88-vdW single point on a slab in our DFT code, with a search for lower electronic states, 2 runs (64 to 74 atoms): 41 to 93 s each on 16 vCPUs (AMD EPYC, Intel Xeon).", "RPBE single point on a slab in our DFT code, with a search for lower electronic states, 2 runs (64 to 74 atoms): 42 to 45 s each on 16 vCPUs (AMD EPYC).", "searches for saddles and their ends with a learned potential, and not DFT (74 atoms): 29 s on one shared H100.", "rev-vdW-DF2 force constants of an adsorbate by finite differences in our DFT code, 2 runs (74 atoms): 454 to 543 s each on 16 vCPUs (AMD EPYC)."]}